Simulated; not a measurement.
{"formula": "BiI3", "space_group": "R-3", "property": "point defect", "of": {"defect": "La on Bi's site"}, "method": {"name": "r²SCAN+rVV10 supercell at one k-point, searched from several starting structures in PBEsol, corrected for its size, and set against HSE06's band edges", "program": "VASP 6.6.1, with our DFT code for the band edges and the permittivity, and pydefect 0.10.1 for the correction"}, "notes": ["Charges from +2 to −2 were calculated, in a supercell of 48 atoms whose images lie 13.5 Å apart. There, at one mean-value k-point, away from Γ, VASP relaxed 16 defect structures with PBEsol, and then, with r²SCAN+rVV10, the best at each charge that the defect held. A relaxation stops, often at its first step in the second functional, once it is predicted to gain under 4 meV more in the first or 8 meV in the second, and that gain is counted. One that runs out of steps may have up to 50 meV left. The size correction (after Kumagai and Oba) uses a static permittivity of 6.1 to 16.1 by axis.", "The remaining notes are on the crystal's structure and ground state.", "Without spin–orbit coupling, the gap in r²SCAN+rVV10 of a compound of Pb, Bi or Po can be far wider than the real one, as it is in PbTe and Bi₂Te₃.", "With spin–orbit coupling a gap in r²SCAN+rVV10 is usually too narrow, so it needn't be nearer the real one than the gap without."], "caution": "Some of these results are doubtful; see the notes after them.", "values": {"host_band_gap_eV": 3.08, "stable_charges": [0, -2], "further_charges_may_be_stable": true, "transition_levels": [{"charges": "0/-2", "above_valence_band_eV": 2.83, "below_conduction_band_eV": 0.25}], "formation_energy_with_fermi_level_at_valence_band_top_eV": {"0": 0.35, "-1": 3.23, "-2": 6.02}, "formation_energy_with_fermi_level_in_mid_gap_eV": 0.35, "growth_for_these_energies": {"chemical_potentials_from_elements_at_0_K_eV": {"La": -5.04, "Bi": 0.0}, "in_equilibrium_with": ["elemental Bi", "solid LaI₃ from the Materials Project"]}, "capture_of_a_carrier": {"charge_before": -2, "captures": "hole", "zero_phonon_line_eV": 2.79, "relaxation_energy_eV": 0.47, "mean_phonon_energy_meV": 10, "huang_rhys_factor": 44.5, "classical_barrier_to_nonradiative_capture_eV": 2.9, "emission_peak_if_radiative_eV": 2.32, "emission_width_at_300_K_eV": 0.37}}, "structure": {"cell": {"a": 7.55, "c": 20.871}, "sites": [["Bi", "6c", 0, 0, 0.1666], ["I", "18f", 0.0033, 0.3353, 0.9198]], "relaxed_in": "r²SCAN+rVV10", "starting_structure": "a measured one from the Crystallography Open Database"}, "ground_state": {"method": "r²SCAN+rVV10", "program": "our DFT code", "energy_above_hull_meV_per_atom": 0, "magnetic_order": "none"}, "notes_on_the_results": {"notes": ["Aligned by the mean electrostatic potential, HSE06's valence-band top lies 0.26 eV below r²SCAN+rVV10's, and its conduction-band bottom 0.11 eV above r²SCAN+rVV10's, whose gap is 2.71 eV with the supercell's settings. These values leave out spin–orbit coupling, which narrows the ground state's gap by 1.22 eV. Unless it is said below, a deep level stays put while those edges move, so its depth changes by that edge's shift.", "The level (0/−2) takes more than one electron at once, but there the charge −1 lies 0.04 eV higher, so near that a negative U isn't shown.", "At a charge of 0, it has 6 I at 3.15 Å, where Bi had 6 I at 3.09 Å. At a charge of −2, it has 6 I at 3.07 to 3.40 Å and 1 Bi at 3.43 Å, where Bi had 6 I at 3.09 Å, and lies 0.6 Å off the site, and one I atom has moved 0.8 Å away from the defect's site. At a charge of +1 the defect has the localised hole. It is shared by two I, which close from 4.53 to 3.45 Å and hold 46% and 44% of its orbital.", "By these energies the crystal can't form from I₂ at 1000 K and 1 bar (−1.06 eV for I), so the growth that needs the least of that gas is taken, whether or not it is the best.", "At a charge of −2 the defect can capture a hole from the valence-band top, which frees 2.79 eV. The atoms then move, by 8.7 amu^½ Å in mass-weighted distance, and give 0.47 eV to phonons, so the emission peaks at 2.32 eV. Of that relaxation, 0.11 eV is the correction for the cell's size, mostly for the ions' polarisation beyond it. The motion and its forces are only those within the cell. By the forces that set off that motion, the phonons' mean energy is 10 meV, and so the Huang–Rhys factor is 45. That makes the band 0.16 eV wide at half its height in the cold, and 0.37 eV at 300 K. The two states' parabolas cross 2.9 eV up, which is the classical barrier to capture without light. Any error in HSE06's gap passes into these energies. This capture is at the level (−1/−2), 2.79 eV above the valence-band top and 0.29 eV below the conduction-band bottom. That isn't among the levels above, since the state at a charge of −1 misses being stable by 0.04 eV where it comes nearest. In that state, with one unpaired electron and 55% of the atoms' spin on one Bi, it has 6 I at 3.08 to 3.29 Å and 1 Bi at 3.72 Å, where Bi had 6 I at 3.09 Å, and lies 0.4 Å off the site. Stiff modes rule the phonons' mean energy, so the Huang–Rhys factor is a lower bound. The hole is taken from its band's edge, though by this method it first traps itself in this crystal, by 0.25 eV, which would lower the zero-phonon line by as much. In our tests in GaN, this method's emission peaks were 0.15 to 0.9 eV too low.", "Where La has a partly filled d or f shell, its levels are less sure, since r²SCAN misplaces such a shell. That near the conduction-band bottom, and at so high a charge, (0/−2) may not lie in the gap at all, given the error of the correction for the cell's size.", "A hole traps itself beside it by 0.24 eV, and in the perfect crystal by 0.25 eV, so the defect hardly binds it, and the energy and levels at a charge of +1 aren't counted.", "These numbers aren't settled, and are only for information. With the Fermi level at the valence-band top, the formation energy came out at 0.11 eV at a charge of +1. A localised carrier's energy is from an orbital of the distorted cell without it, and moves with its band edge from r²SCAN to HSE06. Counted from the valence-band top, the runs put the level (+1/0) at 0.24 eV.", "With the Fermi level less than 0.07 eV below the conduction-band bottom its energy is below zero, so it would form until it had pushed the Fermi level back.", "By this method, the last electron at a charge of −2 is bound hardly more deeply, if at all, than one that traps itself in the perfect crystal, which gains 0.33 eV with its self-interaction avoided. So it may belong or pass to the host, and that charge may not be stable. An electron that might trap itself beside it wasn't sought. This La has its usual valence at a charge of 0, so at −2 the last electrons may be trapped on the host's atoms beside it. Only the nearest neighbours are listed, so longer bonds may be left out. In such a compound of Bi, HSE06's gap may be too wide as well as too narrow, and the levels' depths err with it. The edges' error also passes into the formation energies of charged states, and of those with a shallow or localised carrier."], "on_the_method": {"known_error": "This sort of defect wasn't checked systematically, but donors' levels deeper than 0.1 eV were 0.4 eV from measured ones on average, and anion vacancies' 0.6 eV; formation energies were 0.5 eV off for Schottky and Frenkel pairs, nearly all in halides, and a like calculation of neutral oxygen vacancies was 0.8 eV off."}}, "run_times": {"this_property": ["Our DFT code, r²SCAN single point, 2 runs (8 atoms): 5 s (3×3×3 k-mesh) and 10 s (5×5×5 k-mesh) on 4 vCPUs (AMD EPYC).", "Our DFT code, r²SCAN single point with band energies, 3 runs (8 atoms, 3×3×3 k-mesh): from 9 s (bands at 25 k-points) to 12 s (bands at 52 k-points) on 4 vCPUs (AMD EPYC), summing to 32 s.", "Our DFT code, HSE06 single point with band energies (8 atoms, 3×3×3 k-mesh, bands at 4 k-points): 55 s on 16 vCPUs (AMD EPYC).", "Our DFT code, r²SCAN single point with band energies (8 atoms, 4×4×4 k-mesh, bands at 4 k-points): 13 s on 4 vCPUs (AMD EPYC).", "Our DFT code, r²SCAN DFPT Γ-point phonons, permittivity and Born charges with their ground state (8 atoms, 4×4×4 k-mesh, further k-points of its own for the field's response): 80 s on 4 vCPUs (AMD EPYC 9R45).", "pydefect, finite-size charge corrections, 22 runs: 2 to 5 s each on 4 vCPUs, summing to 55 s.", "Its runs, timed or not, include those on the perfect crystal, and any on an element, but not those behind its hull of competing phases."]}}